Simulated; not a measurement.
{"formula": "AgCuGa2O4", "space_group": "P-6m2", "property": "Seebeck coefficient against doping and temperature", "of": {"carriers": "electrons"}, "method": {"name": "Boltzmann equation at a constant relaxation time, on r²SCAN's bands with spin–orbit coupling", "program": "The DFT code and BoltzTraP2 26.3.1", "known_error": "In our tests on 18 doped crystals with gaps under 1 eV in r²SCAN, it missed 76 measured coefficients by 24 μV/K in the median, and nine in ten by under 100. Our checks add no k-points between the lines that a note describes, so a value can occasionally be off by several times what they show, above all where many bands cross near an edge, as in a supercell."}, "notes": ["The undoped values hang on the gap, and the coefficient above all on the assumption that electrons and holes have the same relaxation time. At 300 K they hold only for a perfect crystal, since a real one's defects can outnumber so few carriers.", "Each mass is that of one parabolic band with as many electrons and the same conductivity or Seebeck coefficient. Those are of the electrons alone, and count the undoped crystal's own among them.", "The values without an axis are for grains of all orientations side by side.", "While one sign of carrier conducts, the coefficient depends on how the relaxation time changes with energy, and not on its length. The second set of values has scattering in proportion to the density of states, which in doped crystals missed measurements by more, nearly always falling short, and sometimes had the wrong sign.", "The highest power factor is sought among the dopings of 10¹⁷ to 10²¹ per cm³ that give the coefficient the carriers' own sign, and leave the Fermi level within 0.5 eV of the gap.", "Doping only moves the Fermi level in the static crystal's bands, which is crude at 10²¹ per cm³. Phonon drag and polarons are left out, and whether the crystal can be so doped or so heated isn't calculated.", "The remaining notes are on the crystal's structure and ground state.", "r²SCAN binds monovalent Cu in oxides too weakly against divalent Cu and the metal, by about 0.1 eV for each Cu atom in our test against measurement. So it makes Cu₂O unstable against CuO and Cu, though the real one is stable.", "r²SCAN puts Cu's and Ag's filled d levels too high, so such a compound's gap is typically 0.8 to 1.5 eV too narrow, and can close."], "caution": "Some of these results are doubtful; see the notes after them.", "values": {"net_doping_per_cm3": [1e+18, 1e+19, 1e+20, 1e+21], "seebeck_coefficient_microvolt_per_K": {"300 K": [-400, -210, -67, null], "600 K": [-410, -294, -122, null], "900 K": [-210, -266, -161, null]}, "seebeck_coefficient_with_scattering_by_density_of_states_microvolt_per_K": {"300 K": [-353, -167, -40, null], "600 K": [-415, -245, -79, null], "900 K": [-306, -264, -112, null]}, "seebeck_coefficient_by_axis_microvolt_per_K": {"a": {"300 K": [-400, -210, -68, null], "600 K": [-368, -294, -124, null], "900 K": [-121, -231, -166, null]}, "c": {"300 K": [-400, -210, -67, null], "600 K": [-466, -294, -119, null], "900 K": [-362, -315, -154, null]}}, "conductivity_over_relaxation_time_1e18_per_ohm_m_s": {"300 K": [0.058, 0.57, 5.3, null], "600 K": [0.074, 0.54, 5.1, null], "900 K": [0.46, 0.73, 4.8, null]}, "conductivity_over_relaxation_time_by_axis_1e18_per_ohm_m_s": {"a": {"300 K": [0.048, 0.48, 4.4, null], "600 K": [0.064, 0.46, 4.3, null], "900 K": [0.43, 0.64, 4.1, null]}, "c": {"300 K": [0.076, 0.76, 7.0, null], "600 K": [0.094, 0.72, 6.7, null], "900 K": [0.51, 0.9, 6.1, null]}}, "undoped_seebeck_coefficient_microvolt_per_K": {"300 K": -695, "600 K": -313, "900 K": -196}, "undoped_seebeck_coefficient_with_scattering_by_density_of_states_microvolt_per_K": {"300 K": -965, "600 K": -471, "900 K": -311}, "undoped_seebeck_coefficient_by_axis_microvolt_per_K": {"a": {"300 K": -500, "600 K": -186, "900 K": -99}, "c": {"300 K": -1007, "600 K": -526, "900 K": -368}}, "undoped_conductivity_over_relaxation_time_1e18_per_ohm_m_s": {"300 K": 5.1e-05, "600 K": 0.041, "900 K": 0.44}, "undoped_conductivity_over_relaxation_time_by_axis_1e18_per_ohm_m_s": {"a": {"300 K": 4.7e-05, "600 K": 0.039, "900 K": 0.42}, "c": {"300 K": 5.9e-05, "600 K": 0.046, "900 K": 0.48}}, "undoped_carriers_of_each_sign_per_cm3": {"300 K": 760000000000000.0, "600 K": 6.4e+17, "900 K": 7.2e+18}, "fermi_level_above_the_conduction_band_bottom_eV": {"300 K": [-0.05, 0.01, 0.15, null], "600 K": [-0.15, -0.04, 0.13, null], "900 K": [-0.14, -0.09, 0.11, null]}, "conductivity_mass_in_electron_masses": {"300 K": [0.49, 0.49, 0.53, null], "600 K": [0.52, 0.52, 0.56, null], "900 K": [0.56, 0.56, 0.59, null]}, "seebeck_mass_in_electron_masses": {"300 K": [0.48, 0.49, 0.5, null], "600 K": [0.49, 0.49, 0.5, null], "900 K": [0.49, 0.49, 0.49, null]}, "highest_power_factor_over_relaxation_time_1e10_W_per_m_K2_s": {"300 K": 2.9, "600 K": 7.6, "900 K": 12}, "doping_at_that_power_factor_per_cm3": {"300 K": 3e+19, "600 K": 7e+19, "900 K": 1e+20}, "seebeck_coefficient_at_that_power_factor_microvolt_per_K": {"300 K": -135, "600 K": -142, "900 K": -151}, "gap_of_these_bands_eV": 0.6}, "structure": {"cell": {"a": 2.976, "c": 11.924}, "sites": [["Ag", "1a", 0, 0, 0], ["Cu", "1d", "1/3", "2/3", 0.5], ["Ga", "2i", "2/3", "1/3", 0.2605], ["O", "2g", 0, 0, 0.1763], ["O", "2h", "1/3", "2/3", 0.3449]], "relaxed_in": "r²SCAN", "starting_structure": "a calculated one from the Open Quantum Materials Database"}, "ground_state": {"method": "r²SCAN", "program": "dft", "energy_above_hull_meV_per_atom": 31, "magnetic_order": "none"}, "notes_on_the_results": {"notes": ["The undoped crystal's own electrons and holes change the coefficient by 10 μV/K or more up to 10¹⁸ per cm³ at 600 K and up to 10¹⁹ at 900 K, and the second set's often at heavier doping and lower temperature too. Those values hang on the gap, and on giving electrons and holes the same relaxation time. r²SCAN usually makes a gap too narrow. HSE06 gives these bands a gap of 1.64 eV.", "The bands have a gap of 0.60 eV, against a gap of 0.60 eV without spin–orbit coupling.", "Within 0.3 eV of their bottom, the conduction bands have minima at Γ (one valley).", "The sums count the calculated bands' states within 1.2 eV of the band edges, with BoltzTraP2's limit on the Fermi function's argument (fd._FD_XMAX) set to 60. For the second set, our script finds the mean squared velocity at each energy in bins of 0.005 meV, on up to eight randomly shifted k-meshes.", "BoltzTraP2 interpolated the bands from 243 k-points that symmetry leaves distinct, and misses further points near the edges by about 1 meV. The crystal's lattice planes lie up to 11.9 Å apart, so each k-point near a band edge was put on a line of 16 across the zone, at right angles to those planes. As a check, the sums were repeated with lines of half as many, and with a Fourier series that is smoother from one line to the next, each time with other random shifts. That changes the given tables of Seebeck coefficients and conductivities by 1% or less, with a coefficient's size taken as at least 86 μV/K and at most 500.", "A null Seebeck coefficient at one doping is where the Fermi level would lie over 0.5 eV beyond the gap, which wasn't calculated."]}, "run_times": {"this_property": ["r²SCAN+SOC single point with band energies, 2 runs (8 atoms, 300 k-points): 16 s (bands at 60 k-points) and 16 s (bands at 93 k-points) on 16 vCPUs (AMD EPYC).", "r²SCAN+SOC single point with band energies (8 atoms, 300 k-points, bands at 136 k-points): 2.4 min on 4 vCPUs (Intel Xeon).", "BoltzTraP2, band interpolation and Boltzmann transport, 3 runs (8 atoms, 12 bands): from 33 s (143 irreducible k-points) to 54 s (243 irreducible k-points) on 4 vCPUs (AMD EPYC), summing to 2.2 min.", "BoltzTraP2, band interpolation and search for valleys (8 atoms, 12 bands, 113 irreducible k-points): 3 s on 4 vCPUs (AMD EPYC).", "Together these used 27 vCPU-minutes."]}}